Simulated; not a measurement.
{"formula": "SrAg2V4O12", "space_group": "P4/nbm", "property": "vacancy", "of": {"defect": "O vacancy", "site": ["O", "16n", 0.0529, 0.1796, 0.2652], "charge": 0}, "method": {"name": "r²SCAN supercell, relaxed in a fixed cell", "program": "dft", "known_error": "In 25 pure metals the vacancy's energy was 0.3 eV from the measured one on average and up to 1.1 eV off, and O's in twelve oxides 0.8 eV and up to 1.9; no alloy or metallic compound was checked, and of magnetic compounds only two oxides, whose O vacancies were 0.3 and 0.9 eV too high."}, "notes": ["It is in a supercell of 76 atoms that repeats every 10.0 Å.", "In the compound the chemical potential of O is at most its element's, and wherever it is lower, the vacancy costs less by as much.", "Only the neutral defect was calculated, though in a crystal with a gap a charged one may cost less.", "An element's sites are numbered in the order in which the structure lists them.", "The remaining notes are on the crystal's structure and ground state.", "r²SCAN puts Cu's and Ag's filled d levels too high, so such a compound's gap is typically 0.8 to 1.5 eV too narrow, and can close."], "values": {"formation_energy_with_its_atom_put_in_its_element_eV": 4.34, "the_same_with_no_atom_moved_eV": 5.0, "element_as": "O₂ molecules", "change_of_net_moment_muB": 0.0}, "structure": {"origin_choice": 2, "cell": {"a": 10.543, "c": 4.976}, "sites": [["Ag", "4e", 0, 0, 0], ["Sr", "2a", 0.25, 0.25, 0], ["V", "8l", 0.5332, 0.25, 0.5], ["O", "8m", 0.1336, 0.8664, 0.3458], ["O", "16n", 0.0529, 0.1796, 0.2652]], "relaxed_in": "r²SCAN", "starting_structure": "a calculated one from the Materials Project"}, "ground_state": {"method": "r²SCAN", "program": "dft", "energy_above_hull_meV_per_atom": 0, "magnetic_order": "none"}, "notes_on_the_results": {"notes": ["Of the sites that DFT relaxed, the cheapest is O2.", "Relaxing moves the nearest atom, V, by 0.07 Å outwards. That counts only the distance from the site, and the whole move is up to 0.65 Å. The distances that shorten by 0.4 Å or more, to under 3.6 Å, are 1 O–V from 3.27 to 2.00 Å, 1 Sr–V from 3.89 to 3.43 Å, 1 O–V from 3.27 to 2.16 Å, 1 V–V from 4.22 to 3.44 Å, 1 O–Sr from 4.27 to 3.38 Å, 1 Ag–O from 4.15 to 3.54 Å and 4 more, which may include new bonds. Further out, 2 O move by 0.7 to 1.2 Å.", "Some of its spins oppose each other, with up to 0.7 μB on one atom. The crystal's gap in r²SCAN is 2.18 eV, and the vacancy leaves 1.0 electrons in it, about 0.9 eV above the valence band, and 1.0 electrons in it, about 1.3 eV above the valence band.", "A learned potential (PET-OMat) gave DFT its first guess, and found no other low minimum by pushing the atoms around this vacancy. Also relaxed: O2 from the undistorted crystal, 0.29 eV higher (its largest move is V's 0.37 Å and its highest filled level lies about 1.5 eV above the valence band). A further site was relaxed only with that potential, which puts O1 higher, though it can misrank them."]}, "run_times": {"this_property": ["The learned potential PET-OMat, relaxations of a supercell with a vacancy (75 atoms, 2 defect positions): 2.7 min on 16 vCPUs (AMD EPYC).", "r²SCAN relaxation in a fixed cell, 5 runs (8 k-points): from 41 s (76 atoms, 6 steps) to 2.1 min (75 atoms, spin-polarised, 9 steps) on 16 vCPUs (AMD EPYC), summing to 5.5 min.", "r²SCAN single point, 6 runs (75 atoms, spin-polarised): from 30 s (8 k-points) to 2.2 min (3×3×3 k-mesh) on 16 vCPUs (AMD EPYC), summing to 6.0 min.", "r²SCAN single point, 2 runs (38 atoms): 19 s (16 k-points) and 30 s (54 k-points) on 4 vCPUs (AMD EPYC).", "Together these used 3.8 vCPU-hours.", "Its runs, timed or not, include those on the perfect crystal, but not any shared ones behind its element's energy."]}}